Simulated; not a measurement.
{"formula": "MnIr5", "space_group": "Cm", "property": "magnetic ground state among collinear orders", "method": {"name": "r²SCAN", "program": "dft", "known_error": "On metals of V to Ni other than oxides and halides in our tests, it told rightly whether a magnet has a net moment or is an antiferromagnet in 82 of 96, made strong magnets' net moments 14% too large on average, and gave moments to 13 of 22 that have no magnetic order. Its competing phases and elements may have used any of our builds. Put on one zero, their energies agreed within 0.13 meV per atom in nine of ten, but about one magnetic run in fifty ended in another state."}, "notes": ["The moments are spins alone, and a site's is that within a sphere whose radius is about 0.4 of its atom's shortest bond.", "A label such as Ir2 counts that element's sites, in the structure's order.", "The values with spin–orbit coupling rest on a further run, with no atom moved and the spins started along c. All the others leave it out.", "Plain r²SCAN's moments in the antiferromagnetic metals that we tested were about right where the measured ones are large, but 1 to 2 μB too high where those are about 2 μB or less. Plain r²SCAN also gives moments, small or large, to many metals that have no magnetic order."], "caution": "Some of these results are doubtful; see the notes after them.", "values": {"magnetic_order": "antiferromagnetic", "kind_of_order_is_decided_in_this_method": true, "net_moment_μB_per_formula_unit": 0.0, "site_moments_μB": {"Mn": [3.6, -3.6], "Ir2": [0.14, -0.14], "Ir4": [0.08, -0.08]}, "with_spin_orbit": {"sizes_of_spin_moments_μB": {"Mn": 3.59}}, "without_it_on_the_same_k_points": {"sizes_of_spin_moments_μB": {"Mn": 3.6}}, "list_of_orders": [{"order": "the ground state's order (spins opposed in all of the Mn–Mn pairs at 2.74 Å, half at 5.14 Å, half at 6.44 Å and none at 6.47 Å)", "energy_meV_per_magnetic_atom": -71}, {"order": "spins opposed in none of the Mn–Mn pairs at 2.74 Å, all at 5.14 Å, all at 6.44 Å and all at 6.47 Å", "energy_meV_per_magnetic_atom": -55}, {"order": "spins opposed in half of the Mn–Mn pairs at 2.74 Å, 3/4 at 5.14 Å, 1/4 at 6.44 Å and all at 6.47 Å", "energy_meV_per_magnetic_atom": -43}, {"order": "spins opposed in all of the Mn–Mn pairs at 2.74 Å, half at 5.14 Å, half at 6.44 Å and all at 6.47 Å", "energy_meV_per_magnetic_atom": -40}, {"order": "parallel spins", "energy_meV_per_magnetic_atom": 0}]}, "structure": {"cell": {"a": 9.884, "b": 2.729, "c": 6.489, "beta": 104.78}, "sites": [["Mn", "2a", 0, 0, 0], ["Ir", "2a", 0.0545, 0, 0.6114], ["Ir", "2a", 0.3325, 0, 0.6725], ["Ir", "2a", 0.3845, 0, 0.278], ["Ir", "2a", 0.662, 0, 0.3288], ["Ir", "2a", 0.7223, 0, 0.9476]], "relaxed_in": "r²SCAN", "starting_structure": "a calculated one from the Alexandria database"}, "ground_state": {"method": "r²SCAN", "program": "dft", "energy_above_hull_meV_per_atom": 60}, "notes_on_the_results": {"notes": ["By their coarse meshes of k-points, the list's energies can be several meV off.", "Another structure of this formula, one from Alexandria in space group P2/m, lies 42 meV per atom below the crystal.", "Spins are opposed in all of the Mn–Mn pairs at 2.73 Å. The spins form alternating (110) layers, 2.6 Å apart.", "This is the lowest state found from nine collinear starts. The list's distances and energies, per Mn, are from rougher runs with fewer k-points, on the structure relaxed from parallel spins. With the two compared states relaxed and with the full k-points, this state lies 79 meV per Mn below parallel spins. The list leaves out further states, from −10.9 up."]}}